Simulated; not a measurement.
{"formula": "Rb2TiPoS2", "space_group": "Cmcm", "property": "refractive index and optical absorption", "method": {"name": "r²SCAN+rVV10 by independent particles, moved to HSE06's gap, without excitons, local fields, phonons or spin–orbit coupling", "program": "dft", "known_error": "In our tests on 54 crystals with direct gaps over 1.2 eV, it missed the refractive index measured below the gap by 3% on average, while Abbe numbers were about a quarter too high, and absorption near the edge was often only half the measured."}, "notes": ["If p, d or f levels of Po form a band edge, spin–orbit coupling mixes them, which can brighten a weak or forbidden transition, though not one that parity forbids, and can shrink the spread between polarisations.", "The onsets share the error of HSE06's gap. We have no test against measurement on compounds of Po or At, and in our tests on 56 of Tl, Pb or Bi, HSE06 without spin–orbit coupling missed the measured gap by 0.5 eV on average, and was usually too wide.", "Coordinates of k are in the reciprocal axes of the conventional cell.", "The remaining notes are on the crystal's structure and ground state.", "Nearly all the compounds of Po from which the hull is built are copies of like elements' compounds, so a missing competing phase is likelier than usual.", "Without spin–orbit coupling, the gap in r²SCAN+rVV10 of a compound of Pb, Bi or Po can be far wider than the real one, as it is in PbTe and Bi₂Te₃.", "With spin–orbit coupling a gap in r²SCAN+rVV10 is usually too narrow, so it needn't be nearer the real one than the gap without."], "caution": "Some of these results are doubtful; see the notes after them.", "structure": {"cell": {"a": 11.879, "b": 9.536, "c": 6.57}, "sites": [["Rb", "8g", 0.1706, 0.1886, 0.25], ["Ti", "4c", 0, 0.5657, 0.25], ["Po", "4c", 0, 0.8474, 0.25], ["S", "8e", 0.3639, 0, 0]], "relaxed_in": "r²SCAN+rVV10", "starting_structure": "a guess, made by putting other elements into another crystal's structure, with its cell estimated from like compounds, by learned potentials and a fit to DFT's volumes"}, "values": {"refractive_index_at_long_wavelengths": 2.5, "electronic_permittivity": 6.26, "refractive_index_at_589_nm": 3.59, "refractive_index_at_589_nm_by_polarisation": {"along a": 2.47, "along b": 3.63, "along c": 4.67}, "birefringence_at_long_wavelengths": 0.359, "birefringence_at_589_nm": 2.202, "abbe_number": null, "onset_of_direct_absorption_at_1_per_μm_eV": 1.93, "onset_above_band_gap_eV": 0.55, "onset_of_direct_absorption_at_10_per_μm_eV": 2.11, "direct_absorption_at_589_nm_per_μm": 8.8, "efficiency_of_an_ideal_solar_cell_0.5_μm_thick_by_direct_absorption_percent": 18.1}, "ground_state": {"method": "r²SCAN+rVV10", "program": "dft", "energy_above_hull_meV_per_atom": 0, "magnetic_order": "none"}, "notes_on_the_results": {"notes": ["Every transition is moved up by 0.51 eV, which makes the least direct gap 1.39 eV, as in HSE06. That is also its band gap, to within 0.02 eV.", "The transition across r²SCAN+rVV10's least direct gap, at the zone-boundary point k = (1, 0, 0), is weak: its Kane energy 2|p|²/m is 0.02 eV, as a mean over polarisations (0.00 along a, 0.00 along b and 0.05 along c). The first transition at that point whose mean Kane energy is 1 eV or more lies 0.72 eV higher.", "Direct absorption that is under 1 per μm, but can still matter in a thick piece, begins at the least direct gap of 1.39 eV.", "Some polarisation reaches 1 per μm at 1.87 eV, and at 2.00 eV all of them do, a spread of 0.13 eV. By axis, it is first reached at 1.87 eV along a, 1.99 eV along b and 2.00 eV along c.", "Up to 8 eV, the mean ε₂, smoothed by 0.1 eV, has peaks of 7.4 at 3.0 eV, 6.2 at 6.1 eV and 4.7 at 7.4 eV.", "Light of 589 nm lies above the direct gap, so the index there is the real part of a complex one, which we haven't tested and which can change fast with the wavelength. The mean index doesn't rise from 656 nm to 486, where it is 3.02 and 3.00, so it has no Abbe number.", "The mean indices, the absorption, its onsets and the efficiency are from n and k averaged over the three principal polarisations, whose permittivities are the eigenvalues of the complex tensor. The electronic permittivity is the mean of those eigenvalues in the static limit, and so needn't be the mean index squared. At 589 nm the three polarisations have indices of 2.47, 3.63 and 4.67, and coefficients 4πk/λ of 3.5, 1.2 and 22 per μm. Where the polarisations differ much, a real film or powder can be far from their mean, depending on its grains' size and orientation.", "Sunlight (AM1.5G) offers 33.6 mA/cm² above the band gap of 1.38 eV, of which a film 500 nm thick on a mirror, with no reflection at its front, absorbs 18.4. With only the radiative loss of a perfect absorber with that gap, a film's efficiency would be 18.1%.", "Spin–orbit coupling, which is left out, narrows the least direct gap by 0.16 eV, and may move the onsets by as much. The absorption at 589 nm could then be much stronger."]}, "run_times": {"this_property": ["HSE06 single point with band energies (12 atoms, 36 k-points, bands at 2 k-points): 59 s on 16 vCPUs (Intel Xeon).", "r²SCAN+rVV10 single point with independent-particle optics, 2 runs (12 atoms, 90 k-points): 52 s (1 k-point for the optics, 30 empty bands) and 18 min (75 empty bands, k·p interpolation between the k-points) on 4 vCPUs (Intel Xeon).", "Together these used 90 vCPU-minutes."]}}